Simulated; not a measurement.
{"formula": "Ta", "space_group": "Im-3m", "property": "relaxed structure and ground state", "method": {"name": "MS2", "program": "VASP 6.6.1", "in_general": "The crystal is relaxed with density functional theory in VASP, a plane-wave PAW code, using MS2, a meta-GGA functional, with spin. DFT starts from a learned potential's guess (PET-MAD or PET-OMat) where that lies near the starting structure, and from the starting structure too where the guess goes far. A few collinear magnetic orders are tried wherever a moment survives, and the relaxation keeps the starting symmetry unless such an order lowers it. All this is at 0 K, for perfectly ordered crystals, without zero-point energy, spin–orbit coupling, a Hubbard U or long-range dispersion forces. VASP gives the energies, forces and stresses, and our own optimiser moves the atoms and the cell, with the stress corrected for the finite cutoff. In our tests, runs on one structure settled in states up to 0.17 eV per atom apart, and volumes were up to 8% too small."}, "structure": {"cell": {"a": 3.276}, "sites": [["Ta", "2a", 0, 0, 0]], "relaxed_in": "MS2", "starting_structure": "a measured one from the Crystallography Open Database", "before_relaxation": {"space_group": "Im-3m", "cell": {"a": 3.303}, "sites": [["Ta", "2a", 0, 0, 0]]}}, "values": {"volume_Å3_per_atom": 17.57, "density_g_per_cm3": 17.1, "formation_energy_eV_per_atom": 0.0, "band_gap_eV": 0.0, "magnetic_order": "none"}, "measured": ["Measured at an unlisted temperature: a = 3.303 Å (Mueller, Scripta Metallurgica, 1977; COD 1541266). The relaxed volume is 2.4% smaller."], "notes_on_the_results": {"notes": ["Relaxed Ta: space group Im-3m, 1 atom in the primitive cell, 17.57 Å³ per atom, 17.10 g/cm³", "Neighbours: Ta has 14 Ta (8 at 2.84 and 6 at 3.28 Å).", "Formation energy: 0.000 eV per atom, from bcc Ta (space group Im-3m).", "Magnetism: no moments. No lower state came from starting with parallel or opposed spins.", "Band gap (MS2): none, so it is a metal. The density of states at the Fermi level, averaged over about 0.1 eV, is 1.27 per eV per atom."]}, "run_times": {"this_calculation": ["VASP, MS2 single point, 6 runs (light settings): from 11 s (1 atom, 13×13×13 k-mesh) to 90 s (2 atoms, 1,024 k-points, spin-polarised) on 4 vCPUs (AMD EPYC), summing to 3.5 min.", "The learned potential PET-OMat, finite-difference Hessian to precondition DFT's relaxation, 2 runs (1 atom): 12 to 13 s each on 4 vCPUs.", "VASP, MS2 relaxation, 2 runs (1 atom, 3 steps): 41 s (14×14×14 k-mesh) and 62 s (19×19×19 k-mesh) on 4 vCPUs (AMD EPYC).", "VASP, MS2 single point with band energies (1 atom, 14×14×14 k-mesh, bands at 232 k-points): 43 s on 4 vCPUs (Intel Xeon).", "Together these used 25 vCPU-minutes."]}}